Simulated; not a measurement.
{"formula": "Y3Sb2As", "space_group": "P-3m1", "property": "band gap", "method": {"name": "HSE06, without phonons or spin–orbit coupling, but for the values that name the coupling", "program": "dft", "known_error": "In our tests HSE06 closed several narrow gaps, of up to 0.3 eV, and an optical one of 0.75 eV. A zero can also be false where the real crystal has a lower symmetry."}, "values": {"band_gap_eV": 0.0, "band_gap_with_spin_orbit_eV": 0.0}, "structure": {"cell": {"a": 4.267, "c": 10.558}, "sites": [["Y", "1a", 0, 0, 0], ["Y", "2d", "1/3", "2/3", 0.3475], ["Sb", "2d", "1/3", "2/3", 0.8272], ["As", "1b", 0, 0, 0.5]], "relaxed_in": "r²SCAN+rVV10", "starting_structure": "a calculated one from the Open Quantum Materials Database"}, "ground_state": {"method": "r²SCAN+rVV10", "program": "dft", "energy_above_hull_meV_per_atom": 19, "band_gap_eV": 0.0, "band_gap_with_spin_orbit_eV": 0.0, "magnetic_order": "none"}, "notes_on_the_results": {"notes": ["When HSE06 is made self-consistent with spin–orbit coupling, there is still no gap."]}, "run_times": {"this_property": ["HSE06 single point (6 atoms, 144 k-points): 15 s on 16 vCPUs (AMD EPYC).", "r²SCAN+SOC single point with band energies (6 atoms, 243 k-points, with a search for the band edges over many further k-points): 8 s on 16 vCPUs (AMD EPYC).", "HSE06+SOC single point (6 atoms, 144 k-points): 2.0 min on 16 vCPUs (AMD EPYC).", "r²SCAN single point, 2 runs (6 atoms): 5 s (81 k-points) and 10 s (576 k-points) on 4 vCPUs (AMD EPYC).", "r²SCAN single point with band energies (6 atoms, 243 k-points, bands at 139 k-points): 13 s on 4 vCPUs (AMD EPYC).", "Together these used 39 vCPU-minutes."]}}